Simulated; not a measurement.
{"formula": "BiMnO4", "space_group": "P2/c", "property": "orbital make-up of the electronic states", "method": {"name": "r²SCAN+U (U = 1.7 eV on Mn), with Löwdin's projections of the states", "program": "our DFT code", "known_error": "In our tests on eleven compounds of Cr to Ni, VASP's U, which acts on other orbitals than our DFT code's, gave the d states 1 to 9 points more of the valence edge, in one made the lowest empty state another band's, and moved the d states' centre up by up to 0.4 eV and the anion's p down by up to 0.6 in the five where those were compared, while another choice of orbitals often changes a share by 10 to 60% of itself."}, "notes": ["Our DFT code projects the states on free atoms' orbitals, made orthogonal by Löwdin's method, and our own script averages over energy, so counts and shares are approximate.", "A shell's centre is the mean energy of the middle 80% of its filled states, over all its element's atoms, and its marks are the means around their 10% and 90% points. Its count includes its share of the bonds, so a formally empty shell has one too.", "What a shell has below the lowest energy that is counted, as in the 2s bands of N, O and F, is left out, so its count can be short.", "Energies are from the valence-band top, and states are counted down to −12 eV, or −17 for Bi 6s. A shell may have gaps between its marks, so its centre is a mean and needn't be a level. Weight in a distant band can pull a mark far out, and the centre too.", "The U lowers the filled states of the shell that it acts on and raises the empty ones, so these figures depend on its size.", "The shares of the highest filled and the lowest empty state are means over any states that are degenerate with them. Those within 0.3 eV can differ, since a flatter band nearby can outweigh that state.", "The rest of the states lies in shells that aren't named, such as most elements' outer s, or in no orbital, as between the atoms. Most metals' empty p shells aren't projected on, so their neighbours' counts and shares take in part of that weight.", "These states are calculated without spin–orbit coupling, which would split Bi 6p.", "The remaining notes are on the crystal's structure and ground state.", "In our tests on oxides, the gap in r²SCAN with a U missed measured ones by 0.5 eV on average, and was about as often too wide as too narrow.", "r²SCAN+U can choose the wrong magnetic order, or give one to a crystal that really has none."], "caution": "The crystal's structure or ground state is in some doubt; see the notes after the results.", "structure": {"cell": {"a": 5.718, "b": 8.538, "c": 6.815, "beta": 112.69}, "sites": [["Bi", "2e", 0, 0.1255, 0.25], ["Bi", "2f", 0.5, 0.3696, 0.25], ["Mn", "2e", 0, 0.7554, 0.25], ["Mn", "2f", 0.5, 0.7788, 0.25], ["O", "4g", 0.1338, 0.2524, 0.0506], ["O", "4g", 0.2119, 0.0805, 0.7283], ["O", "4g", 0.2767, 0.3723, 0.7696], ["O", "4g", 0.3603, 0.2174, 0.4498]], "relaxed_in": "r²SCAN+U (U = 1.7 eV on Mn)", "starting_structure": "a calculated one from the Alexandria database"}, "values": {"filled_shells": {"Bi 6s": {"electrons_per_atom": 1.4, "centre_eV": -8.66, "lower_mark_eV": -10.4, "upper_mark_eV": -1.7}, "Bi 6p": {"electrons_per_atom": 1.1, "centre_eV": -4.29, "lower_mark_eV": -6.1, "upper_mark_eV": -1.8}, "Mn 3d": {"electrons_per_atom": 4.8, "centre_eV": -4.06, "lower_mark_eV": -6.0, "upper_mark_eV": -1.4}, "O 2p": {"electrons_per_atom": 4.9, "centre_eV": -2.93, "lower_mark_eV": -5.9, "upper_mark_eV": -0.9}}, "shares_within_0.3_eV_of_the_valence_band_top_percent": {"O 2p": 71, "Bi 6s": 12, "Mn 3d": 11, "Bi 6p": 2, "the rest": 3}, "shares_within_0.3_eV_of_the_conduction_band_bottom_percent": {"O 2p": 47, "Mn 3d": 23, "Bi 6s": 21, "Bi 6p": 3, "the rest": 6}, "shares_of_the_highest_filled_state_percent": {"O 2p": 73, "Bi 6s": 14, "Mn 3d": 8, "Bi 6p": 2, "the rest": 3}, "shares_of_the_lowest_empty_state_percent": {"O 2p": 43, "Mn 3d": 26, "Bi 6s": 19, "Bi 6p": 4, "the rest": 7}}, "ground_state": {"method": "r²SCAN+U", "program": "our DFT code", "energy_above_hull_meV_per_atom": 100, "magnetic_order": "antiferromagnetic"}, "notes_on_the_results": {"notes": ["The remaining notes are on the crystal's structure and ground state.", "The crystal's relaxation began in space group C2/c with 12 atoms in the primitive cell, and didn't keep that symmetry.", "The ground state's band edges weren't searched for again with spin–orbit coupling, so its gap with that may be too wide."]}, "run_times": {"this_property": ["Our DFT code, r²SCAN+U single point with density of states (48 atoms, 90 k-points, 396-point k-mesh for the density of states, spin-polarised): 10 min on 16 vCPUs (AMD EPYC)."]}}